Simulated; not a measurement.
{"formula": "TiMo2C2", "space_group": "C2/c", "property": "orbital make-up of the electronic states", "method": {"name": "r²SCAN, with Löwdin's projections of the states", "program": "our DFT code", "known_error": "In our tests on 61 crystals, our DFT code and VASP agreed within 0.05 eV on a centre and 1 point on a share nine times in ten, but another choice of orbitals often changes a share by 10 to 60% of itself, and typically moves a centre by 0.1 eV, or by 0.3 for an early metal's d and 0.7 for a metal's p."}, "notes": ["Our DFT code projects the states on free atoms' orbitals, made orthogonal by Löwdin's method, and our own script averages over energy, so counts and shares are approximate.", "A shell's centre is the mean energy of the middle 80% of its filled states, over all its element's atoms, and its marks are the means around their 10% and 90% points. Its count includes its share of the bonds, so a formally empty shell has one too.", "Energies are from the Fermi level, and states are counted down to −17 eV. A shell may have gaps between its marks, so its centre is a mean and needn't be a level. Weight in a distant band can pull a mark far out, and the centre too.", "Densities of states are of both spins, and are converged to about 5%, except beside narrow peaks and in dips. Those at the Fermi level are averaged over about 0.1 eV, so beside a steep edge they take in its tail.", "The rest of the states lies in shells that aren't named, such as most elements' outer s, or in no orbital, as between the atoms. Most metals' empty p shells aren't projected on, so their neighbours' counts and shares take in part of that weight."], "structure": {"cell": {"a": 5.291, "b": 8.955, "c": 5.257, "beta": 110.03}, "sites": [["Ti", "4e", 0, 0.0796, 0.25], ["Mo", "4e", 0, 0.4257, 0.25], ["Mo", "4e", 0, 0.7495, 0.25], ["C", "8f", 0.2453, 0.0808, 0.9975]], "relaxed_in": "r²SCAN", "starting_structure": "a calculated one from the Alexandria database"}, "values": {"filled_shells": {"Ti 3d": {"electrons_per_atom": 2.8, "centre_eV": -2.93, "lower_mark_eV": -7.6, "upper_mark_eV": -0.5}, "Mo 4d": {"electrons_per_atom": 5.0, "centre_eV": -3.47, "lower_mark_eV": null, "upper_mark_eV": -0.7}, "C 2p": {"electrons_per_atom": 3.2, "centre_eV": -4.79, "lower_mark_eV": -6.5, "upper_mark_eV": -2.5}}, "states_at_the_fermi_level_per_eV_per_atom": 0.42, "mean_states_per_eV_per_atom_in_ranges_from_the_fermi_level": {"−1.5 to 0 eV": 0.48, "−0.3 to 0 eV": 0.44, "0 to 0.3 eV": 0.4, "0 to 1.5 eV": 0.53}, "shares_at_the_fermi_level_percent": {"Mo 4d": 65, "Ti 3d": 24, "C 2p": 8, "the rest": 3}, "states_at_the_fermi_level_per_eV_per_atom_of_its_element": {"Ti 3d": 0.5, "Mo 4d": 0.68, "C 2p": 0.085}}, "ground_state": {"method": "r²SCAN", "program": "our DFT code", "energy_above_hull_meV_per_atom": 105, "magnetic_order": "none"}, "notes_on_the_results": {"notes": ["Part of Mo 4d lies far down, among the s bands, which pull its lower mark down to −8.1 eV, so that isn't given as a value.", "Within 1.5 eV of the Fermi level the density of states, per eV and atom and averaged over about 0.1 eV, is highest (0.72) at +1.25 eV. Within 1.5 eV of the Fermi level it is lowest (0.36) at +0.30 eV.", "The remaining notes are on the crystal's structure and ground state.", "The crystal lies 105 meV per atom above another structure of this formula, one from our own calculations in space group P-3m1."]}, "run_times": {"this_property": ["Our DFT code, r²SCAN single point with density of states (10 atoms, 448 k-points, 2,925-point k-mesh for the density of states): 31 s on 16 vCPUs (AMD EPYC)."]}}